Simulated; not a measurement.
{"material": "amorphous SiO₂/largely crystalline HfO₂ with an oxide layer of 50% Ba and 50% Dy", "family": "dipole layers between amorphous silica and largely crystalline hafnia", "design": {"dopant": "Dy", "codopant": "Ba", "share": 50}, "added_cations_1e14_per_cm2": {"Ba": 3.63, "Dy": 3.63}, "method": "Learned potentials made this structure. NEP89 quenched the two films, and PET-MAD relaxed them, and then, with every mass set to 25 u, melted the middle of the stack at 5000 K, held it at 3200 K for 4.5 ps, cooled it to 1400 K in 9 ps and then to 100 K, and relaxed it. r²SCAN in our DFT code at 500 eV (PAW, Γ point, dipole correction) then relaxed it for up to 12 steps, towards 0.12 eV/Å. Atoms tagged 0 stayed where the potentials put them, and those tagged 2 moved as one body. The undoped stacks' and crystalline oxides' values were calculated beforehand in our DFT code, with the same PAW files. A threshold shift is the vacuum step of a blank, which is the same stack with a layer of HfO₂, less this stack's. The learned potential is poor for open 4f shells, so it melted Y in place of Dy, and only the DFT relaxation tells the two apart. There Dy is trivalent, with its 4f electrons held in the core, so their levels are left out of the gap.", "check_against_measurements": "This method missed its check: for six elements, differences between mean shifts were 0.32 V off, where 0.25 was allowed and predicting no change gives 0.44. That supports a large change's direction, and not its size. The other quantities are unchecked. No measured shift was compared for Ba. Measured with Dy alone, in other stacks: about −0.25 V from a 1 nm cap, of which an unknown share reached the interface (Van Elshocht et al., Journal of Vacuum Science and Technology B 27, 209, 2009).", "limits": "There is no silicon channel, gate metal or fixed charge, and the layer was put at the interface by hand. The potentials have no explicit long-range electrostatics. PET-MAD's energies favour large dipoles more than r²SCAN's do, so it probably exaggerates differences between layers. The slab's free faces can set its gap. The melt's height is fixed by an assumed volume for each oxide, which the added thickness mostly repeats.", "note": "This is one small glass. Its step scatters from glass to glass by 0.6 to 1.2 V, depending on the layer, so only the mean of many is a prediction. A state's shares are as our DFT code divides it among the atoms, and another division would give other shares.", "caution": "Some of these results are doubtful; see the notes after them.", "zero_of_the_shifts": "The blank only adds HfO₂ to HfO₂, which should shift nothing, yet its vacuum step lies 0.26 ± 0.05 V from that of the stack with no layer, for an unknown cause. So the zero of these shifts is unsure by about that much, and those from the blank were mostly more negative than the measured ones.", "threshold_shift_of_all_cells_V": {"mean": -0.98, "standard_error": 0.08, "cells": 128, "mean_from_the_stack_with_no_layer": -0.715}, "r2SCAN": {"vacuum_step_hafnia_less_silica_eV": -0.843, "slab_gap_eV": 3.856, "highest_filled_state_shares": {"O": 0.95, "Si": 0.02, "Hf": 0.02, "Dy": 0.01, "Ba": 0.01}, "lowest_empty_state_shares": {"O": 0.39, "Si": 0.0, "Hf": 0.61, "Dy": 0.0, "Ba": 0.0}, "threshold_shift_V": -0.164, "largest_force_left_eV_per_angstrom": 0.042, "dopants": {"Ba": {"effective_coordination_number": 5.09, "oxygen_bond_angstrom": 2.724, "share_of_its_oxygens_on_Si": 0.83, "share_of_its_oxygens_on_Hf": 0.22}, "Dy": {"effective_coordination_number": 6.08, "oxygen_bond_angstrom": 2.305, "share_of_its_oxygens_on_Si": 0.36, "share_of_its_oxygens_on_Hf": 0.77}}, "Si_O_Si_bridges": 41, "oxygens_on_one_Si": 14, "O_O_bonds": 0}, "structure_from_the_learned_potentials": {"cell_angstrom": [10.5, 10.5, 29.0], "elements": "O Si O Si O O O O O O Si O Si O O O O Si O Si O O O Si O O Si O O O O Si Si Si O O Si O Si O O O O O O O Si Si Si O Si O Si Si O Si O O O O Si O Si Si O O O O O O Si O O Hf O O Hf Hf Hf Hf O Hf O O Hf O Hf Hf Hf Hf O Hf O O O Hf O O Hf Hf O O O O O O O O O O O Hf Hf O O O O O Hf O Hf Hf O Hf Hf O O O Hf O O O O O O O Hf O O O O O O O O O O Dy Dy Dy Ba O Ba Ba O O Ba O Dy O O O", "tags": "011100111010010010100100011001100000111000110001110100000111101111111011211212222112122221111221122112222122121211212221211211122221121111121211111111111111111111", "positions_angstrom": [[3.092, 1.121, 7.38], [1.004, 8.091, 11.821], [5.615, 3.644, 11.158], [6.07, 10.033, 10.337], [2.183, 6.984, 5.588], [3.866, 6.94, 7.629], [1.744, 2.12, 9.486], [0.535, 6.841, 10.756], [2.514, 0.53, 11.461], [9.058, 6.115, 8.298], [2.916, 9.81, 10.473], [5.565, 9.463, 7.221], [1.804, 0.98, 8.345], [2.557, 5.7, 9.589], [3.583, 2.873, 5.565], [0.832, 9.074, 6.227], [0.007, 4.607, 9.37], [8.568, 6.41, 6.787], [1.982, 10.054, 9.132], [7.041, 9.083, 7.783], [3.903, 4.361, 7.862], [1.283, 7.762, 13.444], [1.005, 6.893, 7.9], [4.42, 4.039, 6.348], [9.868, 6.897, 5.898], [6.384, 9.65, 11.93], [6.528, 0.485, 12.945], [9.535, 0.22, 5.219], [8.294, 2.97, 7.848], [3.129, 2.966, 11.738], [4.479, 9.779, 10.087], [8.001, 0.454, 5.751], [0.483, 0.132, 5.953], [3.167, 1.306, 5.774], [6.786, 10.088, 5.014], [8.024, 4.979, 6.164], [4.254, 3.473, 15.188], [6.771, 5.877, 11.977], [1.252, 3.763, 15.418], [7.524, 7.674, 7.029], [7.779, 2.079, 5.573], [0.487, 0.898, 7.4], [6.953, 8.928, 9.385], [3.642, 8.026, 14.916], [7.997, 10.326, 7.281], [5.934, 3.531, 6.555], [3.774, 6.914, 5.984], [8.925, 4.52, 8.842], [4.681, 2.929, 12.281], [2.499, 8.438, 11.2], [7.532, 3.424, 6.497], [2.764, 4.179, 15.085], [3.947, 5.738, 8.736], [5.308, 9.598, 5.624], [4.627, 8.132, 5.273], [0.841, 7.464, 6.376], [4.285, 0.281, 5.207], [6.741, 0.912, 10.018], [7.951, 1.228, 12.816], [10.448, 9.277, 11.741], [1.921, 2.028, 11.15], [4.343, 5.45, 5.52], [0.978, 6.066, 9.37], [6.31, 5.048, 10.716], [7.774, 4.519, 9.98], [2.106, 9.985, 14.916], [4.858, 3.771, 13.666], [5.302, 5.781, 9.636], [5.233, 1.43, 12.574], [1.712, 0.873, 5.142], [2.054, 8.351, 14.847], [1.004, 2.272, 16.073], [3.738, 3.109, 21.98], [6.555, 8.117, 18.55], [1.112, 7.894, 16.155], [8.939, 8.355, 23.934], [1.213, 8.339, 18.333], [10.236, 3.104, 23.562], [2.324, 8.357, 22.462], [4.988, 3.105, 23.564], [6.459, 10.105, 22.172], [6.529, 1.584, 18.668], [4.963, 1.129, 19.808], [8.988, 6.604, 21.977], [9.251, 10.071, 19.775], [8.938, 1.357, 23.934], [10.236, 6.604, 23.562], [10.237, 10.104, 23.563], [7.573, 1.354, 22.459], [1.272, 4.883, 18.524], [2.491, 8.371, 20.255], [3.778, 2.98, 19.845], [8.029, 4.954, 16.137], [8.988, 10.103, 21.977], [3.69, 8.357, 23.938], [6.55, 4.8, 17.647], [10.488, 4.904, 20.117], [3.689, 4.861, 23.938], [2.323, 4.858, 22.463], [3.829, 6.729, 19.819], [5.466, 3.428, 18.872], [0.88, 4.855, 23.985], [3.689, 1.358, 23.937], [8.939, 4.856, 23.935], [1.211, 6.606, 22.174], [10.351, 8.343, 19.992], [8.989, 3.105, 21.976], [6.132, 8.354, 23.982], [7.831, 3.127, 18.155], [6.461, 3.104, 22.174], [4.027, 1.921, 15.454], [4.987, 10.104, 23.564], [7.471, 10.082, 16.138], [7.707, 10.025, 18.357], [6.132, 1.354, 23.985], [7.911, 6.626, 18.132], [1.21, 3.105, 22.175], [1.21, 10.107, 22.174], [7.574, 4.854, 22.459], [7.772, 1.428, 20.313], [2.323, 1.356, 22.463], [9.159, 6.565, 19.873], [7.796, 8.253, 20.304], [7.573, 8.355, 22.459], [3.668, 10.094, 19.859], [2.901, 4.875, 20.292], [5.896, 8.708, 16.788], [3.738, 10.106, 21.979], [4.987, 6.604, 23.563], [6.459, 6.604, 22.172], [3.739, 6.608, 21.978], [7.908, 4.861, 20.312], [10.236, 1.329, 19.908], [0.881, 8.355, 23.986], [0.033, 9.962, 18.084], [2.506, 1.324, 20.276], [9.17, 3.161, 19.884], [10.391, 3.247, 18.266], [2.543, 3.242, 18.334], [0.881, 1.354, 23.986], [8.438, 8.43, 15.549], [6.132, 4.854, 23.984], [4.996, 8.552, 19.758], [0.691, 4.89, 16.501], [10.473, 6.637, 18.225], [10.492, 3.795, 14.368], [2.527, 6.6, 18.35], [9.512, 6.687, 16.253], [1.2, 1.379, 18.16], [9.251, 3.108, 16.361], [8.858, 3.767, 12.49], [8.709, 1.092, 15.865], [9.194, 0.425, 10.209], [0.043, 0.5, 13.93], [2.793, 9.98, 18.033], [6.228, 10.271, 14.421], [5.881, 7.365, 13.934], [5.253, 4.307, 16.211], [4.174, 10.306, 15.832], [0.447, 2.195, 11.749], [5.431, 6.252, 18.669], [5.932, 0.833, 16.988]]}, "structure_after_r2SCAN": {"cell_angstrom": [10.5, 10.5, 29.0], "elements": "O Si O Si O O O O O O Si O Si O O O O Si O Si O O O Si O O Si O O O O Si Si Si O O Si O Si O O O O O O O Si Si Si O Si O Si Si O Si O O O O Si O Si Si O O O O O O Si O O Hf O O Hf Hf Hf Hf O Hf O O Hf O Hf Hf Hf Hf O Hf O O O Hf O O Hf Hf O O O O O O O O O O O Hf Hf O O O O O Hf O Hf Hf O Hf Hf O O O Hf O O O O O O O Hf O O O O O O O O O O Dy Dy Dy Ba O Ba Ba O O Ba O Dy O O O", "tags": "011100111010010010100100011001100000111000110001110100000111101111111011211212222112122221111221122112222122121211212221211211122221121111121211111111111111111111", "positions_angstrom": [[3.092, 1.121, 7.38], [0.885, 8.041, 11.644], [5.546, 3.618, 10.96], [5.987, 9.966, 10.205], [2.183, 6.984, 5.588], [3.866, 6.94, 7.629], [1.727, 2.123, 9.457], [0.446, 6.749, 10.669], [2.494, 0.489, 11.398], [9.058, 6.115, 8.298], [2.856, 9.757, 10.406], [5.565, 9.463, 7.221], [1.804, 0.98, 8.345], [2.548, 5.67, 9.572], [3.583, 2.873, 5.565], [0.832, 9.074, 6.227], [0.016, 4.537, 9.261], [8.568, 6.41, 6.787], [1.931, 10.034, 9.077], [7.041, 9.083, 7.783], [3.903, 4.361, 7.862], [1.105, 7.725, 13.263], [1.005, 6.893, 7.9], [4.42, 4.039, 6.348], [9.868, 6.897, 5.898], [6.309, 9.604, 11.779], [6.432, 0.454, 12.735], [9.535, 0.22, 5.219], [8.294, 2.97, 7.848], [3.059, 2.959, 11.65], [4.404, 9.67, 9.982], [8.001, 0.454, 5.751], [0.483, 0.132, 5.953], [3.167, 1.306, 5.774], [6.786, 10.088, 5.014], [8.024, 4.979, 6.164], [4.154, 3.482, 14.942], [6.769, 5.767, 11.939], [1.156, 3.82, 15.057], [7.524, 7.674, 7.029], [7.779, 2.079, 5.573], [0.487, 0.898, 7.4], [6.939, 8.85, 9.36], [3.516, 7.98, 14.683], [7.997, 10.326, 7.281], [5.934, 3.531, 6.555], [3.774, 6.914, 5.984], [8.925, 4.504, 8.788], [4.629, 2.906, 12.097], [2.404, 8.379, 11.09], [7.532, 3.424, 6.497], [2.676, 4.183, 14.701], [3.947, 5.738, 8.736], [5.308, 9.598, 5.624], [4.627, 8.132, 5.273], [0.841, 7.464, 6.376], [4.285, 0.281, 5.207], [6.61, 0.845, 9.797], [7.859, 1.176, 12.582], [10.35, 9.237, 11.482], [1.869, 1.983, 11.109], [4.343, 5.45, 5.52], [0.968, 6.001, 9.314], [6.29, 5.026, 10.634], [7.743, 4.514, 9.888], [2.011, 9.966, 14.628], [4.872, 3.738, 13.469], [5.306, 5.841, 9.605], [5.15, 1.396, 12.345], [1.712, 0.873, 5.142], [1.946, 8.334, 14.599], [0.862, 2.319, 15.668], [3.604, 3.104, 21.575], [6.436, 8.104, 18.191], [0.978, 7.908, 15.882], [8.804, 8.35, 23.53], [1.09, 8.345, 17.99], [10.101, 3.099, 23.158], [2.19, 8.352, 22.057], [4.853, 3.1, 23.159], [6.324, 10.1, 21.768], [6.4, 1.6, 18.316], [4.837, 1.139, 19.444], [8.853, 6.599, 21.572], [9.138, 10.08, 19.389], [8.804, 1.352, 23.53], [10.101, 6.599, 23.158], [10.102, 10.099, 23.159], [7.438, 1.35, 22.054], [1.18, 4.891, 18.181], [2.361, 8.386, 19.866], [3.654, 2.976, 19.449], [7.908, 4.96, 15.764], [8.853, 10.099, 21.572], [3.555, 8.353, 23.533], [6.477, 4.811, 17.344], [10.354, 4.894, 19.754], [3.554, 4.856, 23.534], [2.188, 4.853, 22.058], [3.712, 6.741, 19.431], [5.364, 3.429, 18.526], [0.745, 4.85, 23.58], [3.554, 1.353, 23.532], [8.804, 4.851, 23.53], [1.076, 6.602, 21.769], [10.219, 8.346, 19.627], [8.855, 3.1, 21.571], [5.998, 8.349, 23.578], [7.73, 3.116, 17.772], [6.326, 3.099, 21.769], [3.913, 1.94, 15.236], [4.852, 10.099, 23.159], [7.384, 10.075, 15.837], [7.6, 9.987, 17.991], [5.997, 1.35, 23.58], [7.805, 6.63, 17.733], [1.075, 3.1, 21.77], [1.076, 10.102, 21.77], [7.439, 4.85, 22.054], [7.665, 1.405, 19.92], [2.188, 1.351, 22.058], [9.034, 6.562, 19.484], [7.668, 8.236, 19.919], [7.438, 8.35, 22.055], [3.547, 10.106, 19.464], [2.759, 4.874, 19.888], [5.792, 8.664, 16.42], [3.604, 10.101, 21.574], [4.852, 6.599, 23.158], [6.325, 6.599, 21.767], [3.604, 6.603, 21.574], [7.754, 4.861, 19.879], [10.126, 1.341, 19.503], [0.746, 8.35, 23.582], [-0.083, 9.969, 17.716], [2.367, 1.327, 19.862], [9.064, 3.16, 19.486], [10.292, 3.264, 17.881], [2.442, 3.244, 17.93], [0.746, 1.349, 23.582], [8.358, 8.44, 15.21], [5.997, 4.849, 23.58], [4.857, 8.561, 19.352], [0.665, 4.935, 16.174], [10.357, 6.628, 17.876], [10.373, 3.972, 14.058], [2.418, 6.613, 17.975], [9.423, 6.672, 15.888], [1.093, 1.386, 17.764], [9.155, 3.124, 15.993], [8.676, 3.698, 12.351], [8.586, 1.11, 15.553], [9.103, 0.48, 10.038], [-0.111, 0.365, 13.691], [2.68, 9.993, 17.643], [6.102, 10.277, 14.199], [5.807, 7.213, 13.915], [5.104, 4.377, 15.953], [4.073, 10.29, 15.534], [0.383, 2.111, 11.679], [5.336, 6.249, 18.348], [5.811, 0.785, 16.683]]}, "notes_on_the_results": {"known_limit": "Where our DFT code holds a lanthanide's 4f shell in the core, it uses pslibrary's PAW files with an added f projector. That projector was set by agreement with VASP, so a repeat in VASP isn't wholly independent. "}, "run_times": ["melt and quench of 2 cells with the learned potential PET-MAD, 64 runs (162 atoms): 2,044 to 5,319 s each on 4 vCPUs (AMD EPYC, Intel Xeon).", "r²SCAN relaxation in our DFT code, 128 runs (162 atoms): 120 to 1,355 s each on 16 vCPUs (AMD EPYC, Intel Xeon).", "HSE06 single point in our DFT code, 4 runs (162 atoms): 487 to 841 s each on 16 vCPUs (AMD EPYC)."]}